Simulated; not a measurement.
{"formula": "PbTiO3", "space_group": "Pm-3m", "property": "electronic permittivity and Born charges", "method": {"name": "HSE06 perturbation theory, with the ions held, on the structure from r²SCAN", "program": "dft", "known_error": "In our tests of HSE06 on 19 crystals without moments, the electronic permittivity was typically 2% from the measured one, and at worst 35% too low."}, "notes": ["The indices and the reflectance, at normal incidence, hold well below the gap and above the vibrations, and the polarisability is by Clausius and Mossotti's relation.", "Tensors have x along a and y in the plane of a and b, and a Born tensor is that of the atom at its site's listed position, with a row for each direction of the field.", "The values leave out spin–orbit coupling.", "The remaining notes are on the crystal's structure and ground state.", "A real form can lie above another if it is made at high pressure or temperature. DFT can also misrank two forms, as r²SCAN puts rutile above anatase, and hcp Co above bcc.", "The gap in r²SCAN is typically 20 to 30% too narrow, by our tests."], "caution": "Some of these results are doubtful; see the notes after them.", "structure": {"cell": {"a": 3.935}, "sites": [["Pb", "1a", 0, 0, 0], ["Ti", "1b", 0.5, 0.5, 0.5], ["O", "3c", 0, 0.5, 0.5]], "relaxed_in": "r²SCAN", "starting_structure": "a measured one from the Crystallography Open Database"}, "values": {"electronic_permittivity": 6.83, "refractive_index": 2.61, "principal_refractive_indices": [2.614, 2.614, 2.614], "birefringence": 0.0, "reflectance_below_the_gap": 0.199, "electronic_polarisability_Å3_per_formula_unit": 9.61, "electronic_permittivity_tensor": [[6.83, 0, 0], [0, 6.83, 0], [0, 0, 6.83]], "born_charges_e": [{"site": "Pb", "mean": 3.84}, {"site": "Ti", "mean": 6.86}, {"site": "O", "mean": -3.57, "tensor": [[-5.61, 0, 0], [0, -2.54, 0], [0, 0, -2.54]]}]}, "measured": ["Measured on PbTiO3 (P4mm): electronic permittivity 7 (300 K).", "Measured on PbTiO3 (P4mm): electronic permittivity 6.25.", "Measured on PbTiO3 (P4mm): refractive index 2.668 (ceramic, at 633 nm).", "Measured on PbTiO3 (tetragonal, P4mm): refractive index 2.75 (at 589 nm).", "Measured on PbTiO3 (P4mm): refractive index 2.668 (ceramic, at 633 nm, 300 K, ellipsometry)."], "ground_state": {"method": "r²SCAN", "program": "dft", "energy_above_hull_meV_per_atom": 30, "magnetic_order": "none"}, "notes_on_the_results": {"notes": ["The structure's stability wasn't tested in HSE06. In r²SCAN a vibration at Γ is imaginary, at 172i cm⁻¹.", "The remaining notes are on the crystal's structure and ground state.", "The crystal lies 30 meV per atom above another structure of this formula, a measured one (COD 2107521) in space group P4mm."]}, "run_times": {"this_property": ["HSE06 single point (5 atoms, 5×5×5 k-mesh): 15 s on 16 vCPUs (Intel Xeon).", "HSE06 DFPT permittivity and Born charges with their ground state (5 atoms, 5×5×5 k-mesh, 6×6×6 k-mesh for the field's response in a reduced basis, 3×3×3 k-mesh for the exact exchange in that response): 76 s on 16 vCPUs (Intel Xeon).", "Together these used 24 vCPU-minutes."]}}